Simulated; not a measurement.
{"material": "amorphous As₁₈P₉Se₅₂Te₂₁", "nominal_atomic_percent": {"As": 18.0, "P": 9.0, "Se": 52.0, "Te": 21.0}, "how_its_cells_were_made": "A learned potential (a NEP) cooled 6 melts of about 100 atoms (starting temperature 1200 K) at 0.7 K/ps, under 0.3 GPa, and another, PET-MAD, annealed them. VASP, in r²SCAN+rVV10 without spin, then relaxed each glass's atoms and volume at 0 K. The melts were cooled under a load, which was chosen to bring six trial glasses near their measured densities. So fast a quench leaves more disorder than a real glass has, and the composition may really crystallise or unmix.", "cells": 6, "density": {"method": "The volume that VASP's r²SCAN+rVV10 gave after the learned potential's quench.", "known_error": "It was about 4% under the measured density in 32 chalcogenide glasses and films.", "g_per_cm3": 4.6}, "thermal_conductivity": {"method": "Calculated by the harmonic theory of Allen and Feldman, in r²SCAN+rVV10 without spin, by our plane-wave PAW DFT code. That relaxed each cell's atoms again at its volume, to 0.003 eV/Å, and found its force constants by perturbation theory, at 300 eV and Γ. They were interpolated to 4×4×4 wavevectors, with the long-ranged forces of the Born charges. Those forces are left out in cells 1, 3, 5 and 6, where the filled and empty levels at that k-point, which may be a defect's, lie within 0.5 eV, and the levels there are smeared by 0.05 eV. A mode's diffusivity sums its couplings to the others by the heat flux, and we gave that sum's delta function a Gaussian's standard deviation of 0.34 to 0.37 meV, which is four spacings of the lower half of the modes. The modes have Bose–Einstein statistics, and the structure is frozen at every temperature. Anharmonicity, the long free paths of sound waves, any electrons' heat and a film's interfaces are left out.", "known_error": "It usually reads low, and it failed its check on changes. For about 35 chalcogenide glasses and films at room temperature, it gave a median of about 0.75 of the measured value, and 0.6 to 1.15 for eight in ten. Most bulk selenides read about 0.7, as did Ge₂Sb₂Te₅, the best-measured film, while one laboratory's films and two Te-rich glasses mostly read high. It followed the changes among bulk Ge–Ga–Se glasses, but among like tellurides it did worse than assuming none. Other temperatures are unchecked, and many such glasses soften or crystallise below 600 K.", "numerical_tests": "In tests on about ten chalcogenide cells, another k-point moved the value at 300 K by up to 4%, and the recommended 500 eV by about 1% at most. Leaving out the Born charges' forces lowered it by 2 to 6%. VASP's force constants, with our own sum, gave 7% more in one cell. Twice the atoms moved GeSe₂'s by −1 ± 3%.", "at_300_k_w_per_m_k": 0.137, "its_standard_error_over_the_cells": 0.004, "by_cell_at_300_k_w_per_m_k": {"1": 0.148, "2": 0.13, "3": 0.142, "4": 0.136, "5": 0.146, "6": 0.123}, "thermal_diffusivity_at_300_k_mm2_per_s": 0.106, "by_temperature_w_per_m_k": {"100 K": 0.128, "150 K": 0.134, "200 K": 0.136, "250 K": 0.137, "300 K": 0.137, "400 K": 0.138, "500 K": 0.138, "600 K": 0.138}}, "minimum_thermal_conductivity": {"method": "Cahill and Pohl's formula, for comparison, with the speeds of sound from Voigt's averages of VASP's r²SCAN+rVV10 elastic constants. For those a learned potential proposed how the ions follow a strain.", "known_error": "It reads high. For about 35 chalcogenides, the value at 300 K was a median 1.3 times the measured one, and 1.1 to 2.1 for eight in ten. Such cells' Young's moduli average about 14% under the measured ones, so the speeds are probably a little low.", "longitudinal_and_transverse_speeds_km_per_s": [2.23, 1.22], "at_300_k_w_per_m_k": 0.26, "at_high_temperature_w_per_m_k": 0.27}, "thermodynamics": {"method": "Our harmonic sums over the same r²SCAN+rVV10 modes of our DFT code, at constant volume.", "known_error": "They weren't checked against measurements. They leave out anharmonicity, expansion, the glass transition and the configurational entropy.", "heat_capacity_j_per_g_k": {"100 K": 0.211, "150 K": 0.247, "200 K": 0.265, "250 K": 0.275, "300 K": 0.281, "400 K": 0.287, "500 K": 0.291, "600 K": 0.292}, "vibrational_entropy_at_300_k_j_per_k_and_mole_of_atoms": 43.1, "zero_point_energy_mev_per_atom": 26.0}, "vibrations": {"method": "Our sums over the same harmonic r²SCAN+rVV10 modes and Allen–Feldman diffusivities of our DFT code, with the cells pooled. A participation ratio is 1 where all atoms share a mode's energy equally.", "known_error": "They weren't checked against measurements. In four cells of various glasses, VASP's wavenumbers agreed within about 5 cm⁻¹ (root mean square). So small a cell describes the lowest band poorly, and overstates a localised mode's participation ratio.", "columns": ["per cent of the modes", "their mean diffusivity in mm²/s", "per cent of the conductivity at 300 K", "their mean participation ratio at Γ", "per cent of the infrared intensity at Γ, by the Born charges of cells 2 and 4"], "by_wavenumber_per_cm": {"0 to 50": [19.7, 0.274, 53.4, 0.44, 3.0], "50 to 100": [27.9, 0.132, 36.4, 0.4, 11.7], "100 to 150": [14.7, 0.043, 6.2, 0.22, 10.7], "150 to 200": [9.4, 0.014, 1.2, 0.08, 16.3], "200 to 250": [14.3, 0.017, 2.2, 0.1, 22.9], "250 to 300": [6.2, 0.007, 0.4, 0.06, 6.4], "300 to 350": [2.6, 0.004, 0.1, 0.03, 7.5], "350 to 400": [3.2, 0.003, 0.1, 0.03, 7.8], "400 to 450": [1.0, 0.002, 0.0, 0.02, 6.8], "450 to 500": [1.0, 0.007, 0.0, 0.02, 6.3], "500 to 550": [0.1, 0.001, 0.0, 0.01, 0.7]}}, "run_times": ["r²SCAN+rVV10 relaxation, perturbation theory and Allen–Feldman sums in our DFT code, 4 runs (96 to 104 atoms): 766 to 3,263 s each on 16 vCPUs (AMD EPYC).", "r²SCAN+rVV10 relaxation, perturbation theory with a field and Allen–Feldman sums in our DFT code, 2 runs (104 atoms): 3,020 to 4,082 s each on 16 vCPUs (AMD EPYC, Intel Xeon)."]}